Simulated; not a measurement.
{"defect": "a vacancy of O", "place": "4.0 Å into the amorphous SiO₂ from interface 1, Si₃N₄ under SiO₂", "stack": "SiO₂ on Si₃N₄", "series": ["the O vacancy in a stack of SiO₂ on Si₃N₄, by its depth at interface 1, Si₃N₄ under SiO₂"], "model": "The clean cell has 264 atoms and is 11.3 × 11.3 Å in the plane. It repeats 14 Å of amorphous Si₃N₄ and 12 Å of amorphous SiO₂, with no vacuum. The two glasses are one small, fully bonded network, of about 2.8 g/cm³ in the nitride and 2.3 in the oxide. 7% of the nitride's atoms are H, which its band edges and permittivity leave out. The cell is one of 48 networks that were annealed by switching bonds under a model of springs, with 11 H atoms on chosen sorts of site. The learned potential PET-MAD relaxed the lowest, and r²SCAN chose among eight for a low energy, a clean gap and a usual density. The cell was aged until 47 anneals and pushes with PET-MAD proposed nothing that r²SCAN put 0.01 eV lower. r²SCAN then relaxed its atoms and its period. A real interface has many local structures, and this is only one.", "method": "Plane-wave PAW DFT in our DFT code, with waves that fade out about a cutoff of 510 eV and end at 561, the one k-point (¼, ¼, ¼) and 0.01 eV of Gaussian smearing. The meta-GGA r²SCAN and the screened hybrid HSE06 each relaxed all the atoms, at a fixed lattice. The learned potential PET-MAD, which knows no charge, relaxed 48 starts near this site and proposed 12 forms. Rough neutral single points, and then the relaxed states' orbitals, suggested which charges could be stable with the Fermi level between about -1.6 and 5.1 eV on HSE06's scale below. No charge past ±4 was tried, nor past ±2 in a cell that differs from the clean one only by an O atom or an added H. r²SCAN relaxed the likeliest forms, and some that were built by rule, with the charge +2, +1, 0 or −1. In each charge that it held, it also relaxed any new form among the lowest two that another learned potential found from those forms and 32 or more distortions. That search had two rounds, whose starts and forms are counted together, repeats included. The second had more and other distortions, and handed up to twice as many forms to r²SCAN. HSE06 relaxed the lowest of them and further starts, with the charge 0. Each charge's lowest state was then solved again, in every functional, with a free spin and a search for lower electronic states. A charge counts only if it stays at the defect. Its periodic images are removed by this study's own solution of Komsa and Pasquarello's model, with a Gaussian charge and a fitted dipole between layers of calculated permittivity, lined up at the far atoms. As a check, HSE06 relaxed each state again in a cell of twice the area, without that search. A layer's band edges are calculated apart, in the same functional on a k-mesh, and lined up by the potential at its inner atoms. They are the bulk material's, and lack a thin layer's confinement, though a monolayer's are those of the lone sheet. A crystal's have r²SCAN's shift from spin–orbit coupling, which nothing else has, and a glass's lie in the tails of its bands. No energy has vibrations or temperature.", "known_errors": "Against 10 measured levels of dangling bonds at Si and SiC under SiO₂, HSE06 was 0.58 eV off on average (28% of the gap). That failed our check, as it did no better between like cases than predicting no change. On Si its +1/0 levels were on average 0.31 eV too low (28%), and its 0/−1 levels 0.13 eV too high (12%). On SiC those of a C adatom over a second-layer C, which may not be the measured centre, were 2.01 eV too high (62%). Against 46 measured levels of main-group defects in bulk crystals, placed in the middle of such stacks' channels, HSE06 gave a value for 43, and was 0.13 eV off on average (7% of the gap). That missed our marks, but beat predicting no change between like cases. Against 24 measured levels of transition metals placed likewise, HSE06 was 0.18 eV off on average (13% of the gap). That passed our check. Against 9 measured levels in insulators, which are less surely assigned, HSE06 gave a value for 7, and was 0.54 eV off on average (8% of the insulator's calculated gap), mostly too low. That missed our marks, but beat predicting no change between like cases. Against 36 measured valence offsets at insulators, HSE06 was 0.73 eV off on average (36% of their size), mostly too low. That missed our marks, but beat predicting no change between like cases. HSE06's isotropic hyperfine couplings were a median of 22% from 9 measured ones. That missed our marks, but beat predicting no change between like cases. This stack's HSE06 barrier for holes from amorphous Si₃N₄ into amorphous SiO₂, as a mean over its interfaces, is 0.28 eV (11%) under one laboratory's measurement. At the nitride's K centre (a dangling bond on Si with three N behind it), HSE06 had the neutral's spin on that Si, as measured, at 6 of 6 sites, and the measured negative U at 2 of 6 sites (with no value at 1). The mean of its two levels was 1.22 eV too low (27% of the gap). This is no independent check. A 4×4 k-mesh moved r²SCAN's formation energies of seven defects by up to 0.03 eV (about 1%) in a stack on Si that is 12 Å wide, and a Si vacancy's by 0.18 eV (about 5%) in one of 11 Å. The search for forms had one round unless the method says two, and it can miss a lower one, above all in a glass. After one round, a harder search put some charge over 0.1 eV lower in r²SCAN in 18 of 70 random defects, by 0.55 eV on average (19% of those formation energies) and up to 1.3. After two, a third round did so in 8 of 50 others, by 0.47 eV on average (23% of those formation energies) and up to 1.0. A state with fewer than two unpaired electrons had our DFT code's light search for lower electronic states, and its standard one lowered none of 180 such states. In 139 defects, VASP's r²SCAN levels on the same structures differed by 0.02 eV on average (0.8% of the first layer's HSE06 gap).", "notes": ["Other charges were tried only in r²SCAN, which gave none that HSE06 took up. This cell can't show a shallow level.", "The defect may have further levels in its own layer's wider gap, since a charge whose orbital lies in the bands of amorphous Si₃N₄ can't be kept on it here."], "conventions": "Edges, levels and orbitals count from each functional's own valence edge of amorphous Si₃N₄, where that layer comes nearest to the defect. A formation energy has the Fermi level there, and exchanges atoms with O₂ molecules. Atoms keep their numbers in the clean stack. The near atoms' places count from the defect's centre, with z across the layers. Each is at its periodic image nearest that, so a bond may cross the cell's edge. An IAO charge is an atom's charge in our DFT code's intrinsic atomic orbitals.", "the_site_in_the_clean_stack_in_HSE06": {"atoms": [{"atom": "O245", "bonds_angstrom": ["Si 1.586", "Si 1.605"], "bond_angles_degrees": [134.1], "iao_charge": -0.93}], "distances_between_its_neighbours_angstrom": [2.94]}, "band_edges_eV": {"HSE06": {"amorphous Si₃N₄": {"valence": 0.0, "conduction": 4.44}, "amorphous SiO₂": {"valence": -2.4, "conduction": 5.07}}, "HISS": {"amorphous Si₃N₄": {"valence": 0.0, "conduction": 5.27}, "amorphous SiO₂": {"valence": -2.61, "conduction": 5.93}}, "TASK": {"amorphous Si₃N₄": {"valence": 0.0, "conduction": 4.51}, "amorphous SiO₂": {"valence": -2.33, "conduction": 6.17}}, "r²SCAN": {"amorphous Si₃N₄": {"valence": 0.0, "conduction": 3.55}, "amorphous SiO₂": {"valence": -2.17, "conduction": 4.19}}}, "lowest held charges as the Fermi level rises through the gap of amorphous Si₃N₄": {"HSE06": ["0"], "HISS": ["0"], "TASK": ["0"], "r²SCAN": ["0"]}, "charge_states": [{"charge": "0", "formation_energy_eV": {"HSE06": 4.74, "HISS": 5.17, "r²SCAN": 4.91}, "in_HSE06": {"net_spin_moment_mu_B": 0, "atoms": [{"atom": "Si159", "bonds_angstrom": {"O199": 1.625, "O242": 1.64, "O227": 1.671, "Si167": 2.349}, "bond_angles_degrees": [94.5, 98.0, 107.1, 110.3, 116.8, 131.6], "iao_charge": 1.36, "iao_charge_in_the_clean_stack": 1.83}, {"atom": "Si167", "bonds_angstrom": {"O236": 1.618, "O259": 1.635, "O219": 1.644, "Si159": 2.349}, "bond_angles_degrees": [103.7, 105.4, 106.1, 107.7, 114.2, 118.8], "iao_charge": 1.42, "iao_charge_in_the_clean_stack": 1.85}], "distances_across_the_defect_angstrom": {"Si159–Si167": 2.35}, "new_bonds_angstrom": {"Si159–Si167": 2.35}, "largest_move_of_a_host_atom_angstrom": {"within 5 Å": 0.48, "beyond": 0.15}, "localised_orbitals": [{"eV": -1.57, "spin": "both", "filling": 1.0, "share_on_the_near_atoms": 0.47, "largest_shares": {"Si159": 0.12, "Si167": 0.12, "O236": 0.06, "N59": 0.05}}], "included_correction_for_periodic_images_eV": 0.0, "near_atoms_angstrom": {"Si167": [0.4, -1.02, 0.71], "Si159": [0.82, 0.62, -0.92], "O236": [0.26, -0.17, 2.08], "O219": [-0.81, -2.1, 0.45], "O227": [0.03, 2.05, -1.28], "O199": [0.67, -0.09, -2.37], "O242": [2.34, 0.94, -0.4], "O259": [1.8, -1.86, 0.84], "Si104": [-0.61, 0.62, 3.19], "O197": [-1.67, 1.57, 2.41], "Si114": [-0.98, 2.68, -2.42], "Si176": [0.51, 0.75, -3.76], "Si164": [-1.58, -3.32, 1.23], "O248": [-1.87, -1.41, -3.16], "O212": [-2.48, 2.47, -1.89], "Si166": [3.81, 1.65, -0.49], "O190": [-3.94, -0.76, -1.33]}}, "change of HSE06's formation energy in a cell of twice the area, eV": -0.01}], "to_add_to_HSE06's_formation_energies_eV": {"with O from amorphous SiO₂ that is in equilibrium with the element Si": -4.29}, "charges_tried_and_not_held": {"r²SCAN": {"+2": "a hole lay in the stack's own filled states, wholly or in part", "+1": "a hole lay in the stack's own filled states, wholly or in part", "−1": "the charge or a change of bonds went elsewhere in the stack"}}, "agreement_of_the_functionals": {"formation_energies_of_one_sign": "1 of 1"}, "run_times": ["r²SCAN relaxation in our DFT code, 9 runs (263 to 264 atoms): 37 to 448 s each on 16 vCPUs (AMD EPYC, Intel Xeon).", "search of the defect's forms with the learned potential PET-MAD, 2 runs (263 atoms): 230 to 324 s each on 16 vCPUs (Intel Xeon).", "r²SCAN single point with a search for lower states in our DFT code, 2 runs (263 to 264 atoms): 89 to 156 s each on 16 vCPUs (AMD EPYC).", "r²SCAN rough single points on the proposed forms in our DFT code, 2 runs (263 atoms): 58 to 84 s each on 16 vCPUs (Intel Xeon).", "relaxations with a learned potential, and not DFT, 2 runs (263 atoms): 6 s each on one shared H100.", "HSE06 relaxation in our DFT code (264 atoms): 22 s on one H200.", "HSE06 single point with a search for lower states in our DFT code (264 atoms): 29 s on one H200.", "HSE06 relaxation in our DFT code (263 atoms): 211 s on 16 vCPUs (Intel Xeon).", "HSE06 single point with a search for lower states in our DFT code (263 atoms): 1,835 s on 32 vCPUs (Intel Xeon).", "HISS single point with a search for lower states in our DFT code (263 atoms): 456 s on 32 vCPUs (AMD EPYC).", "HISS single point with a search for lower states in our DFT code (264 atoms): 62 s on one H200.", "TASK single point with a search for lower states in our DFT code, 2 runs (263 to 264 atoms): 92 to 171 s each on 16 vCPUs (AMD EPYC).", "HSE06 relaxation in our DFT code, 2 runs (527 to 528 atoms): 490 to 1,083 s each on 60 vCPUs (Intel Xeon)."]}